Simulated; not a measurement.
{"formula": "Rb3La3NpSe8", "space_group": "R-3m", "property": "Mössbauer parameters", "of": {"nucleus": "237Np"}, "method": {"name": "r²SCAN+rVV10", "program": "dft", "known_error": "In our tests its isomer shifts missed 6 measured ones by 6 mm/s on average, of a range of 92."}, "notes": ["The parameters are for atoms at rest. They are calculated with harder PAW data than usual. Velocities are for the γ ray of 59.54 keV. The coupling is eQVzz, for the ground level's tabulated quadrupole moment Q of +3886 mb (Stone, IAEA, INDC(NDS)-0833, 2021).", "The isomer shift is against NpAl₂, from the density at the nucleus by a straight line that is fitted to the measured shifts of 6 sites. So few sites, of which only one is in a metal, make the known error itself unsure. The one of Np(VI) was missed by 16 mm/s when it was left out of the fit. We haven't compared this nucleus's calculated couplings with measured ones.", "Spin–orbit coupling is left out, which can move the gradients at and beside Np. In our tests it moved some heavy elements' by next to nothing, and Bi's in Bi₂Se₃ by over half.", "The gradients are those of the magnetic state, whose order, uneven filling of the orbitals or slight distortion can give a site a gradient or an asymmetry that the structure's symmetry forbids.", "The remaining notes are on the crystal's structure and ground state.", "A partly filled 5f shell has several states in r²SCAN, and a calculation can end in one that is up to 0.1 eV per atom above the lowest, with another gap and another ranking of the magnetic orders.", "The ground state's moments on neptunium are the spins alone, without the orbital moments that spin–orbit coupling brings. The real moments on neptunium, and their order, may be quite different, or they may vanish.", "r²SCAN puts the filled 5f levels of neptunium too high and the empty ones too low, so the real gap may be much wider than r²SCAN's.", "With spin–orbit coupling a gap in r²SCAN+rVV10 is usually too narrow, so it needn't be nearer the real one than the gap without.", "r²SCAN+rVV10 can choose the wrong magnetic order, or give one to a crystal that really has none."], "caution": "The crystal's structure or ground state is in some doubt; see the notes after the results.", "values": {"sites": {"Np": {"isomer_shift_mm_per_s": 0, "quadrupole_coupling_mm_per_s": null}}}, "structure": {"cell": {"a": 8.748, "c": 23.907}, "sites": [["Rb", "9d", 0.5, 0, 0.5], ["La", "9e", 0.5, 0, 0], ["Np", "3a", 0, 0, 0], ["Se", "6c", 0, 0, 0.2652], ["Se", "18h", 0.158, 0.842, 0.065]], "relaxed_in": "r²SCAN+rVV10", "starting_structure": "a calculated one from the Alexandria database"}, "ground_state": {"method": "r²SCAN+rVV10", "program": "dft", "energy_above_hull_meV_per_atom": 23, "magnetic_order": "antiferromagnetic", "kind_of_order_is_decided_in_this_method": false}, "notes_on_the_results": {"notes": ["At Np the calculation gives a quadrupole coupling eQVzz of +8.18 mm/s, from Vzz = +4.18 along c and η = 0.01, with Vzz in 10²¹ V/m².", "No quadrupole coupling is given as a value, since the f shell may be partly filled, and this calculation can't be relied on for which of its orbitals are filled.", "No hyperfine field is given, since at Np it usually comes mostly from the 5f electrons' orbital moment, which needs spin–orbit coupling.", "The remaining notes are on the crystal's structure and ground state.", "The magnetic order is undecided, since the orders that were compared may have ended in different structures or states.", "The ground state's band edges weren't searched for again with spin–orbit coupling, so its gap with that may be too wide."]}, "run_times": {"this_property": ["r²SCAN+rVV10 single point with electric field gradients (30 atoms, 64 k-points, spin-polarised, 800 eV cutoff): 15 min on 32 vCPUs (Intel Xeon)."]}}